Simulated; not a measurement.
{"formula": "Bi2Te3", "space_group": "R-3m", "property": "barrier to an ion's migration", "of": {"ion": "Bi", "charge": 3, "mechanism": "vacancy", "path": "the easiest that leads in all three directions"}, "method": {"name": "r²SCAN+rVV10 in a supercell, on paths from nudged elastic bands in the learned potential PET-MAD", "program": "The DFT code, with UPET 0.3.1 and ASE 3.30 for the paths"}, "notes": ["The barrier is the least energy, above the lowest form of one isolated vacancy, at which the hops that were found join into one network in three directions. The energy to make the vacancy, its binding to other defects, and zero-point motion are left out.", "The supercell has 80 atoms and repeats every 14.6 Å, with the crystal's lattice held. The vacancy is made by removing Bi³⁺, against a uniform background charge, so no polaron goes with it. A real vacancy may take a lower charge than that.", "The potential's own values and the size corrections come from structures that the learned potential PET-MAD relaxed and DFT didn't. The potential was trained on r²SCAN, and has no notion of charge.", "Each energy has its own size correction, for the strain between the defect and its periodic copies, which the potential finds in a cell of 320 atoms. By a sum over point charges, the charge's interaction with its copies makes the barrier too high by about 1.3 eV divided by the static permittivity, which wasn't calculated.", "Fixed settings of the search for hops, unless a run says otherwise: BFGS relaxes the defect's forms to 0.015 eV/Å or for 150 steps, whichever comes first. A band starts with 5 to 9 images between its ends, and has springs of 1 eV/Å² and the improved tangent. FIRE moves it to 0.3 eV/Å or for 25 steps, and then, with its top image climbing and looser limits for the others, to 0.04 eV/Å or for 80 steps. A band that passes a resting place is split there. A top image that hasn't settled is then moved on its own, by BFGS. A hop is given up if its ends relax to other places, if over 0.12 eV/Å is left on its top image, or if an atom jumps over 2.2 Å between images. In a larger cell BFGS relaxes each form and saddle to 0.01 eV/Å or for 110 steps, with a saddle kept from moving along its band. Any band still running 120 minutes into the search is stopped, and so is any relaxation at 180 minutes.", "Fixed settings of DFT's correction of a hop: it takes up to 10 quasi-Newton steps, which start from the potential's force constants and move no atom over 0.2 Å. They end once the next is predicted to change the energy by under 0.02 eV, or 0.06 after the last that is allowed, and that change is added. A saddle whose first forces reach 0.15 eV/Å (rms) is also tested by a step off it, if any step is left.", "The values leave out spin–orbit coupling.", "The remaining notes are on the crystal's structure and ground state.", "The ground state's two gaps alone don't show whether spin–orbit coupling has inverted the bands.", "Without spin–orbit coupling, the gap in r²SCAN+rVV10 of a compound of Pb, Bi or Po can be far wider than the real one, as it is in PbTe and Bi₂Te₃.", "With spin–orbit coupling a gap in r²SCAN+rVV10 is usually too narrow, unless the bands are inverted, so it needn't be nearer the real one than the gap without."], "caution": "Some of these results are doubtful; see the notes after them.", "values": {"barrier_in_all_three_directions_eV": 1.8, "hops_calculated_in_DFT": [{"between": "two Bi sites", "length_Å": 6.41, "direction": "along c", "saddle_above_the_lowest_form_eV": 1.37}, {"between": "two Bi sites", "length_Å": 4.81, "saddle_above_the_lowest_form_eV": 1.8}], "neighbours_of_the_moving_ion": {"at_the_limiting_saddle": "6 Te at 2.95 to 3.35 Å and 4 Bi at 3.90 Å", "nearest_other_atom_there": "Te at 4.97 Å", "nearest_Te_there_had_they_not_moved": "2.20 to 3.99 Å", "nearest_Te_when_it_is_on_its_lattice_site": "6 at 3.06 to 3.26 Å"}, "size_correction_in_the_barrier_eV": 0.05, "by_the_learned_potential_alone": {"barrier_in_all_three_directions_eV": 1.85, "energies_along_the_limiting_hop_without_size_correction_eV": [0.0, 0.25, 0.86, 1.5, 1.69, 1.8, 1.67, 1.25, 0.46, 0.17, 0.0], "limiting_hop_bows_by_Å": 0.3}}, "structure": {"cell": {"a": 4.393, "c": 31.47}, "sites": [["Bi", "6c", 0, 0, 0.3982], ["Te", "3a", 0, 0, 0], ["Te", "6c", 0, 0, 0.2141]], "relaxed_in": "r²SCAN+rVV10", "starting_structure": "a measured one from the Crystallography Open Database"}, "ground_state": {"method": "r²SCAN+rVV10", "program": "dft", "energy_above_hull_meV_per_atom": 0, "magnetic_order": "none"}, "notes_on_the_results": {"notes": ["On the potential's vacancy and saddle, r²SCAN+rVV10 found forces of 0.11 eV/Å (rms). Relaxing them in r²SCAN+rVV10 moved atoms by up to 0.08 Å. That took 1 step for the vacancy and 1 step for the saddle.", "The easiest path, which crosses the crystal in the ab plane, takes 1.30 eV, by a calculation that rests partly on structures which only the potential relaxed.", "To the potential this lattice is squeezed, with a mean pressure of 0.8 GPa, which can shift its own values.", "In the supercell the potential has 1.30 eV for the saddle that limits its own easiest path, and on the same structures, with no atom moved, a second potential, PET-OMat, has 1.21 eV.", "The search follows a limited number of forms and hops, and can miss a lower path. Of 5 candidate hops, 3 were followed to a saddle.", "The remaining notes are on the crystal's structure and ground state.", "Learned potentials relaxed some other structures of this formula and put them higher, and DFT didn't calculate them, so one may still be lower."]}, "run_times": {"this_property": ["The learned potential PET-MAD, relaxations and nudged elastic bands for a vacancy's hops (79 atoms, at least 3 paths, minima and saddles relaxed again with 319 atoms): 15 min on 16 vCPUs (AMD EPYC).", "The learned potential PET-MAD, finite-difference Hessian to precondition DFT's steps, 3 runs (79 atoms): 81 s to 2.1 min each on 4 vCPUs (AMD EPYC), summing to 4.8 min.", "r²SCAN+rVV10 single point, 6 runs (79 atoms, 4 k-points, charged cell): 50 s to 3.2 min each on 16 vCPUs, summing to 9.1 min.", "Together these used 6.9 vCPU-hours."]}}